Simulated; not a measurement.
{"formula": "KEuCu2F8", "space_group": "I422", "property": "relaxed structure and formation energy", "method": {"name": "r²SCAN+U (U = 3 eV on Cu)", "program": "dft", "known_error": "On oxides, oxysalts and halides of mono- and divalent Cu in our tests, each left out of the fit of its elements' energies, it missed measured formation enthalpies by 0.02 eV per atom on average. Its competing phases and elements may have used any of our builds. Put on one zero, their energies agreed within 0.13 meV per atom in nine of ten, but about one magnetic run in fifty ended in another state."}, "notes": ["A learned potential took the relaxation's first steps, and DFT finished it. No distortion of lower symmetry was looked for, except any that an order of spins or orbitals brings, so the crystal may be unstable against one.", "The hull is built from a list of measured and predicted phases of these elements, in the same method. Most of those were relaxed by a learned potential and then loosely by DFT, which in a few left the potential's cell as it was.", "The energies of the metals with a U, and of O₂, F₂ and Cl₂, each have a shift that is fitted to measured formation enthalpies.", "The formation energy is relative to bcc K, distorted bcc Eu (antiferromagnetic in r²SCAN), Cu's fitted energy and F₂'s fitted energy.", "Our list of phases has no other structure of this formula, so none was compared.", "r²SCAN puts Eu's filled 4f levels too high, which narrows the gap of a compound of divalent Eu or closes it, and its volume can be 5% too small. It also binds trivalent Eu too weakly, by about 0.6 eV for each Eu atom beyond its usual error, in our test against measurement.", "Beside the open 4f shell of trivalent Ce, Eu or Yb, the gap in r²SCAN+U usually opens at the 4f levels, and was 4 to 8 times too narrow in our tests on five oxides.", "r²SCAN+U can choose the wrong magnetic order, or give one to a crystal that really has none."], "caution": "Some of these results are doubtful; see the notes after them.", "structure": {"cell": {"a": 5.662, "c": 10.41}, "sites": [["K", "2a", 0, 0, 0], ["Eu", "2b", 0, 0, 0.5], ["Cu", "4d", 0, 0.5, 0.25], ["F", "16k", 0.1484, 0.3077, 0.6251]], "relaxed_in": "r²SCAN+U (U = 3 eV on Cu)", "before_relaxation": {"source": "a calculated one, made by putting other elements into a structure from the Materials Project or the Crystallography Open Database and relaxing it with the learned potential PET-OMat", "space_group": "I422", "cell": {"a": 5.8, "c": 10.558}, "sites": [["K", "2a", 0, 0, 0], ["Eu", "2b", 0, 0, 0.5], ["Cu", "4d", 0, 0.5, 0.25], ["F", "16k", 0.1436, 0.3125, 0.6255]]}}, "values": {"formation_energy_eV_per_atom": -2.795, "energy_above_hull_meV_per_atom": 18, "band_gap_eV": 0.92, "gap_is_direct": false, "least_direct_gap_eV": 0.95, "density_g_per_cm3": 4.68, "volume_Å3_per_atom": 13.9, "magnetic_order": "ferromagnetic", "kind_of_order_is_decided_in_this_method": true, "net_moment_μB_per_formula_unit": 8.0, "dimensions_of_bonding": 3, "is_polar": false, "nearest_neighbours_Å": {"Cu–F": 1.89, "Eu–F": 2.33, "K–F": 2.62}, "neighbours": {"K": "8 F at 2.62 Å", "Eu": "8 F at 2.33 Å [EuF₈ square antiprism]", "Cu": "4 F at 1.89 Å [CuF₄ square]", "F": "1 Cu at 1.89 Å, 1 Eu at 2.33 Å and 1 K at 2.62 Å"}, "shortest_distances_of_other_pairs_Å": {"K–Cu": 3.85, "Eu–Cu": 3.85}, "lowest_mixture_of_other_formulas": [{"formula": "KCuF3", "space_group": "I4/mcm", "share_of_atoms": 0.417, "formation_energy_eV_per_atom": -2.417, "structure_is_from": "the Materials Project"}, {"formula": "EuF3", "space_group": "P6_3cm", "share_of_atoms": 0.333, "formation_energy_eV_per_atom": -4.011, "structure_is_by_analogy": true}, {"formula": "CuF2", "space_group": "P2_1/c", "share_of_atoms": 0.25, "formation_energy_eV_per_atom": -1.878, "structure_is_from": "the Materials Project"}], "energy_above_that_mixture_meV_per_atom": 18}, "notes_on_the_results": {"notes": ["Through its 8 F, Eu shares corners with 8 Cu. Through its 4 F, Cu shares corners with 4 Eu. That count leaves out K.", "The EuF₃ in the mixture lies 3 meV per atom below a measured form, which is in space group Pnma (COD 1532444).", "Its Eu has a moment of about 6 μB, which marks it as trivalent, or nearly so. The real trivalent ion has no moment in its ground state, since its orbital moment, which is left out here, cancels its spin. r²SCAN+U also puts its one empty majority-spin 4f level at or just above the Fermi level, which closes any real gap or makes it far too narrow.", "Occupations of the d shells' natural orbitals, out of 1 for each spin, with U = 3 eV on Cu: Cu, majority 1.00 × 2, 0.99 × 2, 0.98 and minority 1.00 × 2, 0.99, 0.98, 0.23.", "The electrons with a U may settle in several states, and this is the lowest that a search found in this cell.", "The band gap is indirect, from the zone-boundary point k = (0.5, 0.5, 0) to the zone-boundary point k = (0, 0, 1). Both edges of the gap belong to the majority spin. The least direct gap within one spin lies at Γ. Here k is in the reciprocal axes of the conventional cell."]}, "run_times": {"relaxation_and_ground_state": ["r²SCAN+U single point, 10 runs (12 atoms, spin-polarised): from 6 s (32 k-points, light settings) to 45 s (256 k-points) on 4 vCPUs, summing to 2.9 min.", "r²SCAN+U single point, 7 runs (24 atoms, spin-polarised): from 10 s to 83 s (both of those: 64 k-points, light settings) on 16 vCPUs, summing to 3.5 min.", "r²SCAN+U search for the lowest filling of the orbitals, 2 runs (12 atoms, 16 k-points, spin-polarised, light settings): 17 to 21 s each on 4 vCPUs.", "r²SCAN+U relaxation (12 atoms, 5×5×5 k-mesh, spin-polarised, 5 steps): 15 s on 16 vCPUs (AMD EPYC).", "r²SCAN+U single point with band energies (12 atoms, 256 k-points, bands at 90 k-points, spin-polarised): 24 s on 16 vCPUs (AMD EPYC).", "r²SCAN+U single point with band energies (12 atoms, 256 k-points, bands at 10 k-points, spin-polarised): 22 s on 4 vCPUs (AMD EPYC).", "Together these used 82 vCPU-minutes."]}}